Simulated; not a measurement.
{"material": "amorphous Si₇₆Al₈B₈Mg₈ oxide", "family": "silicate glasses and oxynitrides", "design": {"base": "Si", "second": "Al", "second_percent": 8, "third": "B", "third_percent": 8, "fourth": "Mg", "fourth_percent": 8, "nitrogen": 0}, "nominal_atomic_percent": {"Al": 2.82, "B": 2.82, "Mg": 2.82, "O": 64.79, "Si": 26.76}, "method": "One cell of this glass, which learned potentials quenched from the melt and DFT then relaxed. One cell's values scatter about the glass's. Springs kept the hot anions from pairing. So fast a quench leaves more disorder than a real glass has, and the composition may really crystallise or unmix. VASP then calculated the cells in r²SCAN+rVV10 at one k-point, without spin. A cell counts as relaxed if no force is over 0.15 eV/Å. A learned potential proposes how the ions follow a strain or a field, and directions in which it slides are pinned. That can leave one cell's modulus a fifth too high. The moduli are Voigt's averages, an upper bound. Neighbours are counted within 1.32 times the cation's usual distance to its three nearest anions, and their means are over the cations. The mean bond length averages each kind of bond's median. The formation energy is from the elements' crystals and molecules, whose runs had their own cutoff and k-meshes, with no correction. The electrons' responses are plain r²SCAN's. The spectrum is of independent electrons on a finer mesh, with the empty bands raised by HSE06's shift. Tauc's line is fitted where α is 30,000 to 200,000 per cm, and no gap is given where it ends well below the cells' lowest transitions. The index is at 633 nm, from ε∞ in a finite field, with that spectrum's dispersion.", "check_against_measurements": {"summary": "Against measurements on dense films and bulk glasses of oxides and oxynitrides, this method's mean error, and its root-mean-square error in a change, were: density 1% low and 5% (45 cases); Young's modulus 18% low and 21% (29 cases); index 1% high and 3% (34 cases); dielectric constant κ 3% low and 37% (76 cases); Tauc gap 13% low and 23% (31 cases, and 1 with no value). Over amorphous materials of all sorts, they were 1% high and 2% for 50 bond lengths, and 1% high and 13% for 53 coordination numbers. No formation energy or thermal conductivity was compared.", "properties": {"density": {"bar": "met", "least_change_taken_as_resolved": "12%"}, "Young's modulus": {"bar": "missed, with an error in a change of 21% (23% among films), against a bar of 11% and 64% for predicting no change", "least_change_taken_as_resolved": "26%"}, "refractive index": {"bar": "missed, with an error in a change of 4.1% among films, against a bar of 3.5% and 19% for predicting no change", "least_change_taken_as_resolved": "7%"}, "dielectric constant κ": {"bar": "missed, with an error in a change of 37% (45% among films), against a bar of 15% and 90% for predicting no change", "least_change_taken_as_resolved": "45%"}, "Tauc gap": {"bar": "missed, with an error in a change of 23%, against a bar of 9% and 39% for predicting no change", "least_change_taken_as_resolved": "26%"}, "mean bond length": {"bar": "missed, with an error in a change of 2.7% among films, against a bar of 2% and 22% for predicting no change", "least_change_taken_as_resolved": "4%"}, "mean coordination number": {"bar": "missed, with an error in a change of 13% (15% among films), against a bar of 10% and 69% for predicting no change", "least_change_taken_as_resolved": "17%"}}}, "atoms_in_the_cell": {"Al": 2, "B": 2, "Mg": 3, "O": 63, "Si": 27}, "density_g_per_cm3": 2.265, "youngs_modulus_gpa": 70.799, "mean_coordination": 4.029, "mean_bond_length_angstrom": 1.668, "formation_energy_ev_per_atom": -2.952, "bulk_modulus_gpa": 41.487, "shear_modulus_gpa": 29.122, "failures": [], "structure_from_the_learned_potential": {"cubic_cell_side_angstrom": 11.224, "positions_angstrom": {"Al": [[5.686, 10.321, 6.128], [2.652, 10.042, 4.809]], "B": [[7.959, 0.349, 10.14], [1.004, 1.04, 5.637]], "Mg": [[10.703, 7.088, 1.011], [10.93, 9.964, 5.582], [5.056, 9.199, 3.627]], "O": [[7.958, 2.294, 4.826], [11.073, 5.283, 2.27], [8.072, 1.519, 10.812], [9.845, 10.527, 7.281], [6.025, 2.584, 9.535], [7.41, 4.8, 5.164], [10.785, 3.761, 9.102], [10.812, 1.034, 5.717], [8.098, 7.156, 6.107], [4.291, 10.554, 5.124], [6.499, 9.072, 5.073], [9.271, 9.017, 4.668], [2.204, 6.758, 6.27], [0.904, 1.699, 10.521], [10.861, 3.634, 4.267], [2.216, 10.943, 3.082], [1.645, 2.144, 5.166], [9.199, 5.753, 9.462], [0.353, 11.004, 1.069], [0.18, 6.085, 7.914], [4.425, 4.007, 8.035], [0.55, 1.702, 2.807], [2.803, 0.36, 0.571], [1.247, 10.278, 9.969], [0.067, 1.415, 8.153], [6.356, 2.744, 6.896], [5.54, 8.718, 10.094], [4.004, 1.77, 2.446], [2.228, 5.661, 1.226], [10.94, 8.148, 2.596], [1.707, 6.388, 3.765], [6.036, 3.318, 3.387], [6.943, 4.787, 8.49], [2.044, 3.163, 8.66], [10.425, 8.781, 9.09], [3.519, 4.301, 10.536], [6.835, 6.551, 10.375], [7.665, 4.105, 10.927], [8.754, 1.766, 7.292], [2.646, 5.789, 8.638], [4.641, 10.36, 2.185], [9.144, 11.012, 9.721], [5.415, 9.847, 7.764], [6.38, 8.038, 1.3], [1.627, 8.216, 8.43], [4.436, 6.645, 0.224], [0.699, 7.755, 10.942], [6.748, 11.023, 9.845], [1.183, 8.821, 5.041], [9.724, 5.879, 4.565], [8.804, 6.851, 1.126], [9.346, 4.877, 7.008], [3.409, 8.332, 4.306], [7.824, 9.073, 8.537], [7.55, 7.382, 3.485], [8.627, 4.072, 2.96], [10.746, 10.597, 3.502], [6.931, 0.277, 6.136], [1.969, 3.879, 3.152], [8.586, 9.33, 2.162], [1.558, 11.07, 5.832], [4.437, 4.375, 1.708], [6.018, 2.398, 0.938]], "Si": [[0.64, 2.543, 9.159], [6.931, 2.661, 10.877], [5.948, 3.534, 8.225], [5.086, 2.949, 2.128], [7.469, 3.619, 4.042], [7.829, 8.185, 4.872], [9.915, 9.2, 3.099], [6.338, 9.649, 9.031], [1.664, 6.736, 7.797], [3.68, 5.268, 0.595], [2.113, 7.507, 4.832], [9.267, 9.769, 8.683], [0.648, 0.121, 2.6], [1.492, 5.327, 2.608], [1.349, 0.221, 11.07], [0.972, 2.841, 3.87], [3.565, 0.243, 2.016], [10.021, 4.753, 3.447], [7.877, 7.831, 1.924], [3.151, 4.307, 8.96], [8.641, 5.659, 5.779], [7.454, 1.746, 6.269], [10.213, 5.111, 8.372], [0.732, 8.726, 9.714], [10.113, 0.949, 7.189], [5.775, 7.496, 11.111], [7.684, 5.32, 9.847]]}}, "structure_relaxed_by_dft": {"cubic_cell_side_angstrom": 11.198, "positions_angstrom": {"Al": [[5.669, 10.305, 6.109], [2.655, 10.023, 4.789]], "B": [[7.946, 0.352, 10.123], [1.02, 1.035, 5.635]], "Mg": [[10.68, 7.074, 0.995], [10.912, 9.944, 5.577], [5.052, 9.188, 3.618]], "O": [[7.955, 2.28, 4.811], [11.037, 5.277, 2.255], [8.064, 1.522, 10.798], [9.819, 10.495, 7.268], [6.018, 2.581, 9.512], [7.386, 4.786, 5.157], [10.752, 3.748, 9.082], [10.793, 1.008, 5.698], [8.078, 7.135, 6.112], [4.296, 10.543, 5.083], [6.484, 9.051, 5.072], [9.256, 8.987, 4.667], [2.199, 6.728, 6.247], [0.888, 1.706, 10.509], [10.826, 3.626, 4.258], [2.213, 10.908, 3.072], [1.643, 2.153, 5.169], [9.182, 5.754, 9.444], [0.336, 10.971, 1.06], [0.18, 6.076, 7.894], [4.42, 4.002, 8.0], [0.559, 1.694, 2.803], [2.786, 0.356, 0.565], [1.223, 10.266, 9.924], [0.084, 1.404, 8.129], [6.349, 2.735, 6.87], [5.508, 8.713, 10.075], [3.978, 1.763, 2.449], [2.208, 5.638, 1.2], [10.921, 8.122, 2.585], [1.708, 6.377, 3.739], [6.009, 3.301, 3.399], [6.933, 4.782, 8.467], [2.04, 3.156, 8.636], [10.391, 8.734, 9.059], [3.533, 4.28, 10.506], [6.816, 6.557, 10.343], [7.631, 4.112, 10.914], [8.743, 1.768, 7.285], [2.644, 5.782, 8.63], [4.638, 10.326, 2.161], [9.127, 10.971, 9.71], [5.371, 9.847, 7.743], [6.362, 8.021, 1.302], [1.63, 8.209, 8.393], [4.419, 6.633, 0.23], [0.71, 7.736, 10.906], [6.728, 11.007, 9.824], [1.183, 8.801, 5.022], [9.701, 5.872, 4.557], [8.783, 6.823, 1.121], [9.33, 4.849, 6.99], [3.415, 8.311, 4.295], [7.783, 9.056, 8.509], [7.529, 7.36, 3.486], [8.593, 4.071, 2.944], [10.725, 10.565, 3.501], [6.94, 0.26, 6.135], [1.963, 3.872, 3.14], [8.564, 9.304, 2.161], [1.585, 11.044, 5.833], [4.427, 4.37, 1.713], [5.999, 2.387, 0.947]], "Si": [[0.638, 2.537, 9.139], [6.915, 2.658, 10.862], [5.941, 3.528, 8.199], [5.065, 2.938, 2.135], [7.448, 3.606, 4.034], [7.811, 8.161, 4.874], [9.896, 9.171, 3.097], [6.3, 9.644, 9.009], [1.667, 6.721, 7.774], [3.67, 5.251, 0.591], [2.115, 7.487, 4.813], [9.238, 9.734, 8.662], [0.644, 0.114, 2.589], [1.482, 5.314, 2.588], [1.331, 0.222, 11.038], [0.97, 2.837, 3.865], [3.555, 0.237, 2.004], [9.988, 4.747, 3.432], [7.858, 7.803, 1.923], [3.151, 4.296, 8.933], [8.62, 5.64, 5.773], [7.451, 1.737, 6.255], [10.189, 5.101, 8.353], [0.728, 8.707, 9.676], [10.096, 0.942, 7.172], [5.75, 7.489, 11.086], [7.666, 5.323, 9.829]]}}, "run_times": ["melt and quench on the learned potential PET-MAD-S 1.6 (with VASP's single points, to correct its pressure), 6 runs (97 to 102 atoms): 6,809 to 7,817 s each on 4 vCPUs (AMD EPYC).", "r²SCAN+rVV10 relaxation in VASP, 6 runs (97 to 102 atoms): 204 to 905 s each on 16 vCPUs (AMD EPYC, Intel Xeon).", "r²SCAN response to a field in VASP, 4 runs (100 to 102 atoms): 912 to 1,320 s each on 16 vCPUs (AMD EPYC).", "r²SCAN response to a field in VASP (again, by damped steps, as the Born charges had missed their sum rule), 4 runs (100 to 102 atoms): 1,031 to 2,657 s each on 16 vCPUs (AMD EPYC, Intel Xeon).", "r²SCAN+rVV10 force constants in VASP, 4 runs (100 to 102 atoms): 460 to 884 s each on 16 vCPUs (AMD EPYC, Intel Xeon).", "r²SCAN+rVV10 elastic constants in VASP, 6 runs (97 to 102 atoms): 923 to 1,634 s each on 16 vCPUs (AMD EPYC, Intel Xeon).", "HSE06 levels in VASP, 4 runs (100 to 102 atoms): 162 to 381 s each on 16 vCPUs (AMD EPYC, Intel Xeon).", "r²SCAN optical spectrum in VASP, 4 runs (100 to 102 atoms): 551 to 823 s each on 16 vCPUs (AMD EPYC)."]}